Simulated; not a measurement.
{"formula": "W3MoSe4S4", "space_group": "P-6m2", "property": "spontaneous polarisation and its reversal", "method": {"name": "the symmetry of the structure as r²SCAN+rVV10 relaxed it, within 0.03 Å", "program": "dft", "known_error": "A shallow polar well can be lost in this method, as that of SbSI, a real ferroelectric, was in our tests."}, "notes": ["The values leave out spin–orbit coupling.", "The remaining notes are on the crystal's structure and ground state.", "With spin–orbit coupling a gap in r²SCAN+rVV10 is usually too narrow, so it needn't be nearer the real one than the gap without."], "caution": "The crystal's structure or ground state is in some doubt; see the notes after the results.", "values": {"spontaneous_polarisation_μC_per_cm2": 0}, "structure": {"cell": {"a": 3.232, "c": 25.639}, "sites": [["W", "1a", 0, 0, 0], ["W", "2h", "1/3", "2/3", 0.2501], ["Mo", "1b", 0, 0, 0.5], ["Se", "2h", "1/3", "2/3", 0.0659], ["Se", "2h", "1/3", "2/3", 0.4344], ["S", "2g", 0, 0, 0.19], ["S", "2g", 0, 0, 0.3103]], "relaxed_in": "r²SCAN+rVV10", "starting_structure": "a calculated one from the Alexandria database"}, "ground_state": {"method": "r²SCAN+rVV10", "program": "dft", "energy_above_hull_meV_per_atom": 14, "magnetic_order": "none"}, "notes_on_the_results": {"notes": ["The polar starting structure relaxes into one that isn't polar, and so has nothing to reverse.", "The remaining notes are on the crystal's structure and ground state.", "The crystal's relaxation began in space group P3m1 with 12 atoms in the primitive cell, and ended within 0.03 Å of the higher symmetry of space group P-6m2.", "At its size, the gap in r²SCAN+rVV10 is typically 20 to 40% too narrow, by our tests, and can be under half the real one."]}}